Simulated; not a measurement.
{"layers_of": "CH3", "formula": "CH3", "series": "Only the coverage changes.", "face": "ε-TaN(10-11)", "about": "Part of a network of reactions for the thermal atomic layer deposition of TaN on itself. The slab was cut from the crystal at rev-vdW-DF2's lattice (a = 5.210, c = 2.913 Å), and is 9.2 Å thick, with its lowest 58% of atoms held and N outermost. In rev-vdW-DF2 it had the lowest surface energy of 12 endings with the film's own formula, of 4 low-index faces that aren't polar, each in its smallest cell. In rev-vdW-DF2's tests of this slab with Cl, CO and an adatom, a finer k-mesh than the energies' moved an energy of adsorption by up to 0.02 eV (0.7%), a wider cell (where the site was the same) by 0.006 eV (0.3%), and more held layers by 0.03 eV (1.1%), where the percentages are of those energies' mean size. Vibrations are taken on a rigid slab, so by the reduced mass the stretch of a bond to one of its N, other than H's, can be a quarter or more too low. The film is taken to be this form of the crystal, though it may grow in another, or be amorphous.", "method": "Plane-wave PAW DFT in our DFT code. rev-vdW-DF2 made the structures and vibrations, from starts that learned potentials proposed, and r²SCAN+rVV10, optB88-vdW and RPBE are single points on those structures. optB88-vdW is close kin to rev-vdW-DF2, so their agreement shows little. RPBE has no dispersion, so it binds large fragments too weakly, to the slab and to each other. A star marks what is adsorbed. Energies are electronic, with no zero-point energy unless they say so. PET-MAD ran with D3 dispersion. The slab is Ta48N48, with its lowest 56 atoms held, in a cell of 1.12 nm² by 25 Å, with a dipole correction. Its k-mesh is 2×2 shifted for structures and 3×3 shifted for energies, which are extrapolated from a Gaussian smearing of 0.2 eV. Each energy had a search for lower electronic states. rev-vdW-DF2's also tested for a magnet, and the other methods have spin only where it found one. Each layer is the lowest that was found with every copy whole and touching the slab, and with no atom of the slab over about 1.8 Å from its site. It has to repeat with the cell, so an order that doesn't fit is missed. Copies may not come within bonding distance, of about 1.25 single bonds, except by metal, Si or B atoms, or as bare P. Nothing here tests a layer against breaking up, or against a compound of the film.", "known_errors": ["Against 9 binding energies of H, O and small molecules on Ru, Rh and Ir, derived from measurements, the mean absolute error was 0.33 eV (29% of the mean size) in rev-vdW-DF2, 0.49 (43%) in r²SCAN+rVV10, 0.33 (29%) in optB88-vdW and 0.29 (25%) in RPBE. In rev-vdW-DF2, all of them were too strong. RPBE's error is mostly that of NH₃ and two alkanes, which it binds too weakly or not at all. In rev-vdW-DF2, 7 differences between them of over 0.2 eV (0.61 on average) were 25% off, and 100% had the right sign. So rev-vdW-DF2 missed our pass mark (0.2 eV and 25%, with differences under 50% off and 85% right in sign). Trends between faces are barely tested. No measured case had a halogen, a precursor or a large ligand, or was on Mo or a compound.", "Against the 7 densest layers seen in vacuum on Ru and Rh, the mean absolute error was 0.10 of a layer (17% of the mean size) in rev-vdW-DF2, 0.14 (23%) in r²SCAN+rVV10, 0.10 (17%) in optB88-vdW and 0.08 (14%) in RPBE. Ours end where one more molecule binds by under 30 kT, partly at assumed temperatures, and Cl's and Br's were 56% and 31% too dense in rev-vdW-DF2, though slow sticking may limit the measured ones. Against 2 measured falls of binding with coverage on Ru, the mean absolute error was 0.18 eV (41% of the mean size) in rev-vdW-DF2, 0.15 (34%) in r²SCAN+rVV10, 0.18 (40%) in optB88-vdW and 0.07 (16%) in RPBE. So rev-vdW-DF2 met our pass mark (20% in the layers, and 0.2 eV and 50% in the falls). No measured case was of a large ligand, or on Mo or a compound.", "For 42 random fragments and faces, a search twice as long from another seed differed by 0.010 eV a copy on average over 216 counts (4% of their mean change with coverage), and 0.24 at worst, where no atom of the slab had moved by over 0.8 Å. Where one had, it was 0.037 eV a copy on average over 69 counts (11% of their mean change with coverage), and 0.23 at worst.", "In 54 random cases with no spin in the narrower cells, VASP's r²SCAN+rVV10 gave the changes in a copy's mean energy with coverage within 0.011 eV of this program's on average (2.4% of their mean size), and 0.05 eV at worst."], "search": "At each count the learned potential PET-MAD began 48 to 128 relaxations, of ordered and random arrangements and of changes to the lowest. Another learned potential also ranked the lowest, with short anneals. DFT relaxed up to 5 of each count, and a lower one may exist.", "reaction": "CH3(g) → CH3*", "how_to_read": "A further copy's energy is the mean for those added since the row before. Structures have z from the clean slab's highest atom, and leave out H. Distances between copies leave out H. Only the last listed copy vibrates, with everything else still, and it needn't be a typical one.", "clean_face_in_rev-vdW-DF2": {"sides_Å": [[10.74, 0.0], [0.0, 10.42]], "repeats_of_its_smallest_cell": 4, "work_function_eV": 4.28, "highest_atoms_Å": "N 3.90 6.23 -2.36; N 9.27 8.84 -2.36; N 3.90 1.02 -2.36; N 9.27 3.63 -2.36; N 3.04 3.61 -1.82; N 8.41 6.21 -1.82; N 3.04 8.82 -1.82; N 8.41 1.00 -1.82; Ta 4.98 2.63 -1.22; Ta 10.35 5.23 -1.22; Ta 4.98 7.84 -1.22; Ta 10.35 0.02 -1.22; Ta 1.49 2.60 -0.89; Ta 6.86 5.21 -0.89; Ta 1.49 7.81 -0.89; Ta 6.86 0.00 -0.89; N 1.63 5.80 -0.83; N 7.01 8.41 -0.83; N 1.64 0.59 -0.83; N 7.01 3.20 -0.83; Ta 3.73 5.24 -0.56; Ta 9.10 7.85 -0.56; Ta 3.73 0.03 -0.56; Ta 9.10 2.64 -0.56; N 10.74 3.59 0.00; N 5.37 6.20 0.00; N 10.74 8.80 0.00; N 5.37 0.99 0.00"}, "layers": [{"copies": 1, "per_nm²": 0.9, "each_further_copy_eV": {"rev-vdW-DF2": -2.75, "r²SCAN+rVV10": -2.74, "optB88-vdW": -2.77, "RPBE": -2.31, "range": "0.46 eV, 17% of their mean size (0.03 eV without RPBE)", "signs": "agree"}, "in_rev-vdW-DF2": {"copies_by_their_bonds": {"C to 1 Ta": 1}, "bonds_to_the_slab_Å": {"C–Ta": "2.18"}, "mean_bader_charge_e": -0.5, "work_function_eV": 4.4, "largest_move_of_a_slab_atom_Å": 0.16, "the_last_copy's_wavenumbers_cm-1": "88 147 171 428 469 536 1140 1350 1365 2880 2953 2992", "structure_Å": "C 2.97 4.79 1.60"}}, {"copies": 4, "per_nm²": 3.6, "each_further_copy_eV": {"rev-vdW-DF2": -2.79, "r²SCAN+rVV10": -2.78, "optB88-vdW": -2.8, "RPBE": -2.28, "range": "0.52 eV, 20% of their mean size (0.02 eV without RPBE)", "signs": "agree"}, "mean_of_all_copies_eV": {"rev-vdW-DF2": -2.78, "r²SCAN+rVV10": -2.77, "optB88-vdW": -2.79, "RPBE": -2.29}, "in_rev-vdW-DF2": {"copies_by_their_bonds": {"C to 1 Ta": 3, "C to 2 Ta; H to 1 Ta": 1}, "bonds_to_the_slab_Å": {"C–Ta": "2.18 to 2.55", "H–Ta": "2.24"}, "to_the_nearest_other_copy_Å": "4.31 to 5.16", "mean_bader_charge_e": -0.5, "work_function_eV": 4.46, "largest_move_of_a_slab_atom_Å": 0.18, "the_last_copy_is_bonded": "C to 1 Ta", "the_last_copy's_wavenumbers_cm-1": "98 145 181 436 472 538 1142 1353 1366 2872 2950 2988", "structure_Å": "C 8.35 7.43 1.61; C 4.34 3.64 1.00; C 2.98 10.02 1.61; C 8.34 2.17 1.61"}}, {"copies": 6, "per_nm²": 5.4, "each_further_copy_eV": {"rev-vdW-DF2": -2.3, "r²SCAN+rVV10": -2.26, "optB88-vdW": -2.28, "RPBE": -1.61, "range": "0.69 eV, 33% of their mean size (0.04 eV without RPBE)", "signs": "agree"}, "mean_of_all_copies_eV": {"rev-vdW-DF2": -2.62, "r²SCAN+rVV10": -2.6, "optB88-vdW": -2.62, "RPBE": -2.06}, "in_rev-vdW-DF2": {"copies_by_their_bonds": {"C to 1 Ta": 4, "C to 2 Ta": 2}, "bonds_to_the_slab_Å": {"C–Ta": "2.18 to 2.40"}, "to_the_nearest_other_copy_Å": "2.92 to 4.16", "mean_bader_charge_e": -0.48, "work_function_eV": 4.58, "largest_move_of_a_slab_atom_Å": 0.21, "the_last_copy_is_bonded": "C to 2 Ta", "the_last_copy's_wavenumbers_cm-1": "190 219 365 403 486 607 1206 1348 1367 2913 2970 3003", "structure_Å": "C 9.87 0.85 0.94; C 3.00 9.93 1.61; C 2.72 5.68 1.62; C 8.34 7.29 1.58; C 8.16 3.14 1.63; C 4.48 3.44 0.94"}}, {"copies": 8, "per_nm²": 7.1, "each_further_copy_eV": {"rev-vdW-DF2": -2.21, "r²SCAN+rVV10": -2.16, "optB88-vdW": -2.15, "RPBE": -1.33, "range": "0.88 eV, 45% of their mean size (0.06 eV without RPBE)", "signs": "agree"}, "mean_of_all_copies_eV": {"rev-vdW-DF2": -2.52, "r²SCAN+rVV10": -2.49, "optB88-vdW": -2.5, "RPBE": -1.88}, "in_rev-vdW-DF2": {"copies_by_their_bonds": {"C to 1 Ta": 4, "C to 2 Ta": 4}, "bonds_to_the_slab_Å": {"C–Ta": "2.24 to 2.41"}, "to_the_nearest_other_copy_Å": "2.86", "mean_bader_charge_e": -0.48, "work_function_eV": 4.57, "largest_move_of_a_slab_atom_Å": 0.21, "the_last_copy_is_bonded": "C to 1 Ta", "the_last_copy's_wavenumbers_cm-1": "152 232 280 444 554 690 1172 1381 1396 2887 2939 2988", "structure_Å": "C 8.13 3.06 1.63; C 2.76 5.67 1.63; C 9.84 0.87 0.94; C 4.47 8.68 0.94; C 4.47 3.47 0.94; C 2.76 0.46 1.63; C 9.85 6.08 0.94; C 8.13 8.27 1.63"}}, {"copies": 10, "per_nm²": 8.9, "each_further_copy_eV": {"rev-vdW-DF2": -1.28, "r²SCAN+rVV10": -1.16, "optB88-vdW": -1.18, "RPBE": -0.36, "range": "0.92 eV, 92% of their mean size (0.12 eV without RPBE)", "signs": "agree"}, "mean_of_all_copies_eV": {"rev-vdW-DF2": -2.27, "r²SCAN+rVV10": -2.22, "optB88-vdW": -2.24, "RPBE": -1.58}, "in_rev-vdW-DF2": {"copies_by_their_bonds": {"C to 2 Ta; H to 1 Ta": 4, "C to 1 Ta": 4, "C to 1 N and 1 Ta": 1, "C to 1 N and 1 Ta; H to 1 Ta": 1}, "bonds_to_the_slab_Å": {"C–N": "1.45 to 1.46", "C–Ta": "2.27 to 2.64", "H–Ta": "2.13 to 2.26"}, "to_the_nearest_other_copy_Å": "2.82 to 3.15", "mean_bader_charge_e": -0.33, "work_function_eV": 4.07, "largest_move_of_a_slab_atom_Å": 0.22, "the_last_copy_is_bonded": "C to 1 Ta", "the_last_copy's_wavenumbers_cm-1": "192 248 316 418 575 686 1185 1388 1401 2873 2926 2951", "structure_Å": "C 4.57 8.74 0.95; C 0.75 8.78 1.32; C 8.14 3.28 1.60; C 3.06 5.78 1.74; C 3.04 0.55 1.74; C 0.74 3.55 1.31; C 4.57 3.53 0.95; C 9.89 6.10 0.87; C 9.69 0.93 0.90; C 8.12 8.49 1.59"}}, {"copies": 12, "per_nm²": 10.7, "each_further_copy_eV": {"rev-vdW-DF2": -1.07, "r²SCAN+rVV10": -0.91, "optB88-vdW": -0.95, "RPBE": -0.11, "range": "0.96 eV, 126% of their mean size (0.16 eV without RPBE)", "signs": "agree"}, "mean_of_all_copies_eV": {"rev-vdW-DF2": -2.07, "r²SCAN+rVV10": -2.01, "optB88-vdW": -2.02, "RPBE": -1.33}, "in_rev-vdW-DF2": {"copies_by_their_bonds": {"C to 1 Ta": 4, "C to 1 N and 1 Ta; H to 1 Ta": 4, "C to 2 Ta; H to 1 Ta": 4}, "bonds_to_the_slab_Å": {"C–N": "1.45", "C–Ta": "2.30 to 2.61", "H–Ta": "2.10 to 2.26"}, "to_the_nearest_other_copy_Å": "3.00 to 3.04", "mean_bader_charge_e": -0.24, "work_function_eV": 3.54, "largest_move_of_a_slab_atom_Å": 0.21, "the_last_copy_is_bonded": "C to 1 N and 1 Ta; H to 1 Ta", "the_last_copy's_wavenumbers_cm-1": "254 307 331 708 1039 1055 1353 1417 1462 2572 2969 3062", "structure_Å": "C 8.32 3.27 1.74; C 0.77 3.56 1.30; C 8.32 8.48 1.74; C 2.95 0.67 1.74; C 6.14 0.95 1.30; C 9.94 6.12 0.85; C 4.57 8.72 0.85; C 4.57 3.51 0.85; C 6.14 6.16 1.30; C 2.95 5.88 1.73; C 9.94 0.91 0.84; C 0.77 8.77 1.30"}}, {"copies": 13, "per_nm²": 11.6, "each_further_copy_eV": {"rev-vdW-DF2": 0.85, "r²SCAN+rVV10": 0.96, "optB88-vdW": 0.91, "RPBE": 1.79, "range": "0.94 eV, 83% of their mean size (0.11 eV without RPBE)", "signs": "agree"}, "mean_of_all_copies_eV": {"rev-vdW-DF2": -1.85, "r²SCAN+rVV10": -1.78, "optB88-vdW": -1.8, "RPBE": -1.09}, "in_rev-vdW-DF2": {"copies_by_their_bonds": {"C to 1 Ta": 4, "C to 2 Ta; H to 1 Ta": 4, "C to 1 N": 2, "C to 1 N and 1 Ta; H to 1 Ta": 2, "C to 3 Ta; H to 1 Ta": 1}, "bonds_to_the_slab_Å": {"C–N": "1.45 to 1.48", "C–Ta": "2.23 to 2.77", "H–Ta": "2.04 to 2.27"}, "to_the_nearest_other_copy_Å": "2.64 to 3.02", "mean_bader_charge_e": -0.26, "work_function_eV": 3.57, "largest_move_of_a_slab_atom_Å": 0.26, "the_last_copy_is_bonded": "C to 3 Ta; H to 1 Ta", "the_last_copy's_wavenumbers_cm-1": "315 389 435 495 696 746 1234 1389 1456 2933 3003 3159", "structure_Å": "C 8.35 8.65 1.68; C 3.03 5.93 1.79; C 9.77 6.21 0.78; C 8.14 3.13 1.69; C 5.94 0.85 1.50; C 2.54 3.12 1.08; C 2.87 0.33 1.85; C 0.09 3.91 1.67; C 0.76 8.63 1.31; C 9.76 0.97 0.90; C 6.16 6.34 1.25; C 4.61 8.72 0.74; C 5.10 3.80 0.74"}}, {"copies": 14, "per_nm²": 12.5, "each_further_copy_eV": {"rev-vdW-DF2": 1.34, "r²SCAN+rVV10": 1.44, "optB88-vdW": 1.34, "RPBE": 2.15, "range": "0.81 eV, 52% of their mean size (0.10 eV without RPBE)", "signs": "agree"}, "mean_of_all_copies_eV": {"rev-vdW-DF2": -1.62, "r²SCAN+rVV10": -1.55, "optB88-vdW": -1.57, "RPBE": -0.86}, "in_rev-vdW-DF2": {"copies_by_their_bonds": {"C to 1 Ta": 6, "C to 2 Ta; H to 1 Ta": 4, "C to 1 N": 2, "C to 1 N and 1 Ta; H to 1 Ta": 2}, "bonds_to_the_slab_Å": {"C–N": "1.43 to 1.49", "C–Ta": "2.21 to 2.62", "H–Ta": "2.03 to 2.10"}, "to_the_nearest_other_copy_Å": "2.56 to 2.97", "mean_bader_charge_e": -0.25, "work_function_eV": 4.13, "largest_move_of_a_slab_atom_Å": 0.38, "the_last_copy_is_bonded": "C to 1 N and 1 Ta; H to 1 Ta", "the_last_copy's_wavenumbers_cm-1": "368 417 557 794 1076 1108 1346 1435 1589 2283 2995 3156", "structure_Å": "C 2.41 1.94 1.08; C 0.46 3.82 1.57; C 5.37 7.39 1.04; C 10.03 6.20 0.76; C 8.42 2.72 1.88; C 3.65 9.75 1.81; C 8.46 7.93 1.90; C 0.50 9.04 1.54; C 7.13 10.46 1.42; C 10.04 0.97 0.75; C 3.88 4.65 1.92; C 2.52 6.70 1.25; C 7.12 5.28 1.43; C 5.31 2.10 1.04"}}, {"copies": 15, "per_nm²": 13.4, "each_further_copy_eV": {"rev-vdW-DF2": 2.29, "r²SCAN+rVV10": 2.77, "optB88-vdW": 2.56, "RPBE": 3.33, "range": "1.04 eV, 38% of their mean size (0.48 eV without RPBE)", "signs": "agree"}, "mean_of_all_copies_eV": {"rev-vdW-DF2": -1.36, "r²SCAN+rVV10": -1.26, "optB88-vdW": -1.3, "RPBE": -0.58}, "in_rev-vdW-DF2": {"copies_by_their_bonds": {"C to 2 Ta; H to 1 Ta": 4, "C to 1 N": 4, "C to 1 Ta": 3, "C to 3 Ta; H to 1 Ta (×3)": 1, "no bond to the slab": 1, "C to 3 Ta; H to 1 Ta (×2)": 1, "C to 1 N and 2 Ta; H to 1 Ta (×2)": 1}, "bonds_to_the_slab_Å": {"C–N": "1.44 to 1.49", "C–Ta": "2.23 to 2.67", "H–Ta": "2.01 to 2.26"}, "to_the_nearest_other_copy_Å": "2.64 to 3.00", "mean_bader_charge_e": -0.23, "work_function_eV": 3.77, "largest_move_of_a_slab_atom_Å": 0.45, "the_last_copy_is_bonded": "C to 2 Ta; H to 1 Ta", "the_last_copy's_wavenumbers_cm-1": "359 401 410 520 544 797 1263 1381 1453 2814 3106 3228", "structure_Å": "C 3.17 7.40 0.51; C 2.72 5.20 2.51; C 4.61 3.61 0.72; C 8.64 8.48 1.95; C 3.82 9.76 1.96; C 8.17 3.04 1.90; C 6.00 1.14 1.43; C -0.10 6.48 0.77; C 2.55 1.57 1.34; C 0.60 9.18 1.44; C 9.84 0.95 0.72; C 0.28 3.65 1.60; C 5.47 6.30 1.74; C 6.35 8.71 0.46; C 8.09 5.78 1.02"}}, {"copies": 16, "per_nm²": 14.3, "each_further_copy_eV": {"rev-vdW-DF2": 5.64, "r²SCAN+rVV10": 6.01, "optB88-vdW": 5.84, "RPBE": 6.81, "range": "1.17 eV, 19% of their mean size (0.37 eV without RPBE)", "signs": "agree"}, "mean_of_all_copies_eV": {"rev-vdW-DF2": -0.92, "r²SCAN+rVV10": -0.8, "optB88-vdW": -0.85, "RPBE": -0.12}, "in_rev-vdW-DF2": {"copies_by_their_bonds": {"C to 1 Ta": 6, "C to 1 N": 4, "C to 2 Ta; H to 1 Ta (×2)": 2, "C to 3 Ta; H to 1 Ta (×2)": 2, "C to 1 N and 2 Ta; H to 1 Ta (×2)": 2}, "bonds_to_the_slab_Å": {"C–N": "1.45 to 1.48", "C–Ta": "2.22 to 2.46", "H–Ta": "2.02 to 2.23"}, "to_the_nearest_other_copy_Å": "2.59 to 2.74", "mean_bader_charge_e": -0.21, "work_function_eV": 3.72, "largest_move_of_a_slab_atom_Å": 0.28, "the_last_copy_is_bonded": "C to 1 Ta", "the_last_copy's_wavenumbers_cm-1": "291 424 450 594 691 693 1188 1465 1479 2981 3046 3187", "structure_Å": "C 3.45 9.84 1.94; C 3.45 4.63 1.94; C 8.65 8.38 1.98; C 8.65 3.17 1.98; C 5.72 6.12 1.68; C 5.72 0.92 1.68; C 8.48 6.06 0.85; C 8.48 0.85 0.84; C 0.28 4.36 1.38; C 0.29 9.57 1.38; C 3.51 2.22 0.54; C 3.51 7.43 0.54; C 6.37 8.62 0.48; C 6.37 3.41 0.48; C 1.15 1.88 1.61; C 1.15 7.09 1.61"}}], "denser_layers": "The search stopped once further copies bound over 3.5 eV more weakly than a lone one on PET-MAD. Beyond 12 in the cell further copies are unbound against CH3(g) in every method, so those rows are forced packings. A real layer may saturate well before that.", "lower_structures": ["In rev-vdW-DF2, with 16 in the cell, a start in which two copies came within bonding distance ended 11.40 eV a cell lower, so that layer is at best metastable."], "whether_the_methods_agree_on_further_copies": {"margin_eV": 0.05, "on_each_member's_sign": {"agree": 10, "disagree": 0}, "on_each_pair's_order": {"agree": 44, "disagree": 0, "too_close_to_tell": 1}}, "doubts": ["Some of these results are doubtful; see the notes after them."], "notes_on_the_results": {"doubts": ["With 12, 14 in the cell, the vibrating copy is bonded to a light atom of the slab, which is held still. By the reduced mass that can put the bond's stretch a quarter or more too low."]}, "run_times": ["a search for a fragment's layers with the learned potential PET-MAD (160 atoms): 5,398 s on 16 vCPUs (AMD EPYC).", "anneals by molecular dynamics, and relaxations with a learned potential, and not DFT, 10 runs (100 to 160 atoms): 97 to 170 s each on one shared H100.", "relaxations with a learned potential, and not DFT, 10 runs (100 to 160 atoms): 2 to 3 s each on one shared H100.", "rev-vdW-DF2 relaxation of a slab in our DFT code, 41 runs (96 to 160 atoms): 71 to 3,156 s each on 16 vCPUs (AMD EPYC, Intel Xeon).", "rev-vdW-DF2 single point on a slab in our DFT code, with a search for lower electronic states, 12 runs (96 to 160 atoms): 51 to 1,238 s each on 16 vCPUs (AMD EPYC, Intel Xeon).", "r²SCAN+rVV10 single point on a slab in our DFT code, with a search for lower electronic states, 11 runs (96 to 160 atoms): 300 to 1,133 s each on 16 vCPUs (AMD EPYC, Intel Xeon).", "optB88-vdW single point on a slab in our DFT code, with a search for lower electronic states, 11 runs (96 to 160 atoms): 78 to 340 s each on 16 vCPUs (AMD EPYC, Intel Xeon).", "RPBE single point on a slab in our DFT code, with a search for lower electronic states, 11 runs (96 to 160 atoms): 94 to 324 s each on 16 vCPUs (AMD EPYC, Intel Xeon).", "rev-vdW-DF2 force constants of an adsorbate by finite differences in our DFT code, 10 runs (100 to 160 atoms): 530 to 2,170 s each on 16 vCPUs (AMD EPYC, Intel Xeon)."]}